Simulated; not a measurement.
{"formula": "BaGa2GeS6", "space_group": "C2/c", "property": "spin–orbit splittings at the band edges", "method": {"name": "r²SCAN with spin–orbit coupling", "program": "dft", "known_error": "In our tests on 11 semiconductors with no atom heavier than tellurium, r²SCAN's split-off energies were typically 5% under the measured ones (in Carrier and Wei, arXiv:cond-mat/0403409), while its gaps are usually too narrow, and its spin splittings have had only one test against measurement (Sakano et al., arXiv:1205.3005)."}, "notes": ["The bands, and so the gap, were made self-consistent with spin–orbit coupling, with no atom moved.", "The crystal has an inversion, which with time reversal keeps every level twofold, so no band's spins are split.", "Coordinates of k are in the reciprocal axes of the conventional cell.", "The remaining notes are on the crystal's structure and ground state.", "The gap in r²SCAN+rVV10 is typically 20 to 30% too narrow, by our tests."], "structure": {"cell": {"a": 11.71, "b": 13.627, "c": 6.941, "beta": 112.88}, "sites": [["Ba", "4e", 0, 0.1583, 0.25], ["Ga", "8f", 0.2493, 0.0791, 0.8603], ["Ge", "4e", 0, 0.7017, 0.25], ["S", "8f", 0.0498, 0.3813, 0.0462], ["S", "8f", 0.1618, 0.2274, 0.7145], ["S", "8f", 0.1643, 0.0244, 0.0784]], "relaxed_in": "r²SCAN+rVV10", "starting_structure": "a calculated one from the Alexandria database"}, "values": {"r²SCAN_gap_without_the_coupling_eV": 2.46, "r²SCAN_gap_with_the_coupling_eV": 2.46, "valence_top_at": "zone-boundary point k = (0, 1, 0)", "conduction_bottom_at": "zone-boundary point k = (0, 1, 0)", "valence_spin_splitting_meV": 0, "valence_spin_splitting_coefficient_α_eV_Å": 0, "conduction_spin_splitting_meV": 0, "conduction_spin_splitting_coefficient_α_eV_Å": 0}, "measured": ["Measured on BaGa2GeS6 (trigonal, R3): band gap 3.23 eV.", "Measured on BaGa2GeS6 (R3): band gap 3.37 eV.", "Measured on BaGa2GeS6 (trigonal, R3): band gap 3.26 eV."], "ground_state": {"method": "r²SCAN+rVV10", "program": "dft", "energy_above_hull_meV_per_atom": 94, "magnetic_order": "none"}, "notes_on_the_results": {"notes": ["Without the coupling, neither edge is a threefold level that lies clear of the other bands, so no split-off energy is given.", "The remaining notes are on the crystal's structure and ground state.", "The crystal lies 94 meV per atom above another structure of this formula, one from the Materials Project in space group P1."]}, "run_times": {"this_property": ["r²SCAN single point (20 atoms, 24 k-points): 15 s on 4 vCPUs (AMD EPYC).", "r²SCAN single point (20 atoms, 90 k-points): 12 s on 16 vCPUs (AMD EPYC).", "r²SCAN single point with band energies, 2 runs (20 atoms, 24 k-points): 11 s (bands at 26 k-points) and 20 s (bands at 71 k-points) on 16 vCPUs (AMD EPYC).", "r²SCAN+SOC single point with band energies (20 atoms, 24 k-points, with a search for the band edges over many further k-points): 23 s on 16 vCPUs (AMD EPYC).", "Together these used 19 vCPU-minutes."]}}